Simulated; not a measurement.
{"formula": "MnIrO4", "space_group": "P2_1/c", "property": "magnetocrystalline anisotropy and orbital moments", "method": {"name": "r²SCAN with spin–orbit coupling, by second variation with a local stand-in for r²SCAN's exchange–correlation kernel in the spins' response", "program": "dft", "known_error": "On 20 ferromagnetic metals in our tests, given their measured structures and orders, it had the measured easy direction for 15 and the anisotropy constant within a factor of two for 10, but another order can reverse its sign."}, "notes": ["These values belong to the calculated collinear order, which may well not be the real one, and another order would have others.", "The finest k-mesh has 2,800 points, with 76 empty bands and a smearing of 0.1 eV.", "In the calculated order, spins are opposed in all of the Mn–Mn pairs at 3.49 Å and in none at 4.47 Å. The real crystal's pattern can be another.", "An element's sites are numbered as they come in the structure.", "The remaining notes are on the crystal's structure and ground state.", "r²SCAN+U can choose the wrong magnetic order, or give one to a crystal that really has none."], "caution": "The crystal's structure or ground state is in some doubt; see the notes after the results.", "values": {"anisotropy_constant_MJ_per_m3": null}, "structure": {"cell": {"a": 5.374, "b": 4.471, "c": 5.371, "beta": 111.8}, "sites": [["Mn", "2a", 0, 0, 0], ["Ir", "2d", 0.5, 0, 0.5], ["O", "4e", 0.1443, 0.2026, 0.3351], ["O", "4e", 0.3411, 0.6881, 0.6407]], "relaxed_in": "r²SCAN+U (U = 1.7 eV on Mn)", "starting_structure": "a calculated one from the Alexandria database"}, "ground_state": {"method": "r²SCAN+U", "program": "dft", "energy_above_hull_meV_per_atom": 13, "magnetic_order": "antiferromagnetic"}, "notes_on_the_results": {"notes": ["None of the figures below is given as a value, since it is an oxide or a halide that comes out as a metal, which is often false and then spoils the anisotropy.", "Spin–orbit coupling is added to the collinear state by second variation. In r²SCAN the spin moments within atomic spheres are Mn ±2.46, Ir ±0.26, O1 ±0.04, O2 ±0.07 μB. This calculation leaves out the U, so its moments and gap differ from the ground state's.", "The easiest direction comes out as [4 0 −3]. Spins along [0.88 0 1] cost 6794.64 meV per magnetic atom more, and along b, the hardest, 6794.88. The barrier between the first two is K = 18171.81 MJ/m³, to within about 1.89 from the k-points and their smearing.", "Orbital moments within atomic spheres, in second variation, with the spins along [4 0 −3] and then along [0.88 0 1], and positive where parallel to the atom's spin: Mn −0.013 and −0.003; Ir 0.051 and 0.032; O1 0.004 and 0.001 μB.", "The remaining notes are on the crystal's structure and ground state.", "Against the structure on which the magnetic orders were first compared, the lowest one's relaxation strains the crystal by up to 1.3% and shifts atoms by up to 0.06 Å.", "The crystal comes out as a metal with its U, which suits insulators: a U favours moments, and an order of charges or orbitals that would open a gap can be missed.", "Spin–orbit coupling takes the ground state's density of states at the Fermi level from 0.08 to 0.15 per eV per atom."]}, "run_times": {"this_property": ["r²SCAN single point with force-theorem magnetic anisotropy, 2 runs (12 atoms, 350 k-points, spin-polarised): 39 s and 6.4 min (2,800-point k-mesh for the non-self-consistent bands) on 16 vCPUs.", "pymatgen, Ewald sums of magnetic dipoles: 1 s on 4 vCPUs (AMD EPYC).", "Together these used 1.9 vCPU-hours."]}}